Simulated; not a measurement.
{"formula": "Zr3PtAl3Si2", "space_group": "P-62m", "property": "relaxed structure and formation energy", "method": {"name": "r²SCAN", "program": "dft", "known_error": "On alloys and other crystals with few anions or none in our tests, it missed measured formation enthalpies by 0.05 eV per atom and volumes by 1.5% on average. Its competing phases and elements may have used any of our builds. Put on one zero, their energies agreed within 0.13 meV per atom in nine of ten, but about one magnetic run in fifty ended in another state."}, "notes": ["A learned potential took the relaxation's first steps, and DFT finished it. No distortion of lower symmetry was looked for, except any that an order of spins or orbitals brings, so the crystal may be unstable against one.", "The values with spin–orbit coupling rest on a further run, with no atom moved and the spins started along c. All the others leave it out.", "The hull is built from a list of measured and predicted phases of these elements, in the same method. Most of those were relaxed by a learned potential and then loosely by DFT, which in a few left the potential's cell as it was.", "In our tests the cohesive energies of 22 transition metals missed by 0.4 eV per atom on average, and a compound carries its elements' errors in proportion.", "The states at the Fermi level are averaged over about 0.1 eV.", "The formation energy is relative to ω-Zr (lower in r²SCAN than its usual form), fcc Pt, fcc Al and diamond Si.", "Our list of phases has no other structure of this formula, so none was compared."], "caution": "Some of these results are doubtful; see the notes after them.", "structure": {"cell": {"a": 6.743, "c": 3.898}, "sites": [["Zr", "3f", 0.4157, 0, 0], ["Pt", "1a", 0, 0, 0], ["Al", "3g", 0.753, 0, 0.5], ["Si", "2d", "1/3", "2/3", 0.5]], "relaxed_in": "r²SCAN", "before_relaxation": {"source": "a calculated one from the Alexandria database", "space_group": "P-62m", "cell": {"a": 6.738, "c": 3.936}, "sites": [["Zr", "3f", 0.4235, 0, 0], ["Pt", "1a", 0, 0, 0], ["Al", "3g", 0.7539, 0, 0.5], ["Si", "2d", "1/3", "2/3", 0.5]]}}, "values": {"formation_energy_eV_per_atom": -0.853, "energy_above_hull_meV_per_atom": 87, "cohesive_energy_eV_per_atom": 5.62, "band_gap_eV": 0.0, "states_at_fermi_level_per_eV_per_atom": 0.62, "unenhanced_sommerfeld_coefficient_mJ_per_K2_per_mol_of_atoms": 1.47, "density_g_per_cm3": 6.55, "volume_Å3_per_atom": 17.06, "magnetic_order": "ferromagnetic", "kind_of_order_is_decided_in_this_method": true, "net_moment_μB_per_formula_unit": 1.05, "formation_energy_with_spin_orbit_eV_per_atom": -0.851, "band_gap_with_spin_orbit_eV": 0.0, "states_at_fermi_level_with_spin_orbit_per_eV_per_atom": 0.63, "dimensions_of_bonding": 3, "is_polar": false, "nearest_neighbours_Å": {"Pt–Al": 2.56, "Al–Si": 2.59, "Zr–Pt": 2.8}, "neighbours": {"Zr": "1 Pt at 2.80 Å, 4 Si at 2.81 Å, 6 Al (2 at 3.00 and 4 at 3.12 Å) and 4 Zr at 3.51 Å", "Pt": "6 Al at 2.56 Å and 3 Zr at 2.80 Å", "Al": "2 Pt at 2.56 Å, 2 Si at 2.59 Å, 2 Al at 2.89 Å and 6 Zr (2 at 3.00 and 4 at 3.12 Å)", "Si": "3 Al at 2.59 Å and 6 Zr at 2.81 Å"}, "shortest_distances_of_other_pairs_Å": {"Si–Si": 3.89, "Pt–Pt": 3.9}, "lowest_mixture_of_other_formulas": [{"formula": "ZrSi", "space_group": "Cmcm", "share_of_atoms": 0.444, "formation_energy_eV_per_atom": -0.98, "structure_is_from": "the Materials Project"}, {"formula": "Zr6Pt7Al16", "space_group": "Fm-3m", "share_of_atoms": 0.297, "formation_energy_eV_per_atom": -1.0, "structure_is_from": "the Materials Project"}, {"formula": "Zr4Pt9Al24", "space_group": "P-1", "share_of_atoms": 0.162, "formation_energy_eV_per_atom": -0.917, "structure_is_by_analogy": true}, {"formula": "ZrAl2", "space_group": "P6_3/mmc", "share_of_atoms": 0.097, "formation_energy_eV_per_atom": -0.607, "structure_is_from": "the Materials Project"}], "energy_above_that_mixture_meV_per_atom": 87}, "notes_on_the_results": {"notes": ["DFT often gives a metal weak moments that the real one lacks, so this one's may not be real."]}, "run_times": {"relaxation_and_ground_state": ["The learned potential PET-MAD, first guess at the structure, which DFT may not use (9 atoms): 12 s on 4 vCPUs (AMD EPYC).", "r²SCAN single point, 22 runs: from 9 s (9 atoms, 324 k-points, light settings) to 41 s (18 atoms, 135 k-points, spin-polarised, light settings) on 4 vCPUs (Intel Xeon), summing to 8.8 min.", "r²SCAN single point, 5 runs (18 atoms, spin-polarised, light settings): from 17 s to 32 s (both of those: 180 k-points) on 16 vCPUs, summing to 2.2 min.", "r²SCAN relaxation (9 atoms, 324 k-points, 11 steps): 44 s on 4 vCPUs (Intel Xeon).", "r²SCAN relaxation (9 atoms, 360 k-points, spin-polarised, 5 steps): 14 s on 16 vCPUs (Intel Xeon).", "r²SCAN single point with band energies (9 atoms, 832 k-points, bands at 144 k-points, spin-polarised): 16 s on 16 vCPUs (AMD EPYC).", "r²SCAN single point with density of states (9 atoms, 200 k-points, 1,600-point k-mesh for the density of states, spin-polarised): 14 s on 16 vCPUs (AMD EPYC).", "r²SCAN+SOC single point with density of states (9 atoms, 200 k-points, 1,600-point k-mesh for the density of states): 35 s on 16 vCPUs (AMD EPYC).", "Together these used 96 vCPU-minutes."]}}